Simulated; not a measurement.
{"formula": "Fe2Pd6Ge", "space_group": "Fmmm", "property": "electric field gradients and quadrupole couplings", "method": {"name": "r²SCAN", "program": "our DFT code", "known_error": "In our tests on 74 crystals, none a known magnet or with a U, 83 quadrupole couplings lay typically 10% from the measured ones, but small ones can be far off, and in four salts with nearly degenerate d orbitals Fe's Mössbauer splittings were mostly 1.6 to 3 times too large."}, "notes": ["The gradients are for atoms at rest. Vzz is the tensor's principal value of largest size. A coupling is the size of eQVzz/h, for the isotope's tabulated quadrupole moment Q (Stone, IAEA, INDC(NDS)-0833, 2021). A site's number counts its element's sites in the structure's order.", "The gradients are those of the magnetic state, whose order, uneven filling of the orbitals or slight distortion can give a site a gradient or an asymmetry that the structure's symmetry forbids. Where it makes a site's atoms differ, the largest is given. An NQR line leaves out the hyperfine field of that order, which would split it.", "The remaining notes are on the crystal's structure and ground state.", "r²SCAN puts the magnetic metals Cr, Fe and Co too low in energy beside many of their compounds, so one that has been made can seem unstable, most of all where that element is among its competing phases.", "r²SCAN can give a metal moments that are too large, or that the real one lacks, and can choose the wrong order."], "caution": "Some of these results are doubtful; see the notes after them.", "structure": {"cell": {"a": 4.238, "b": 9.666, "c": 12.71}, "sites": [["Fe", "8i", 0, 0, 0.3311], ["Pd", "8h", 0, 0.3499, 0], ["Pd", "16m", 0, 0.1526, 0.166], ["Ge", "4a", 0, 0, 0]], "relaxed_in": "r²SCAN", "starting_structure": "a calculated one from the Alexandria database"}, "values": {"sites": {"Fe": {"Vzz_1e21_V_per_m2": 2.79, "asymmetry": 0.23}, "Pd1": {"Vzz_1e21_V_per_m2": -0.88, "asymmetry": 0.8, "isotope": "105Pd", "quadrupole_coupling_size_MHz": 14.1, "highest_NQR_line_MHz": 3.86}, "Pd2": {"Vzz_1e21_V_per_m2": -2.03, "asymmetry": 0.31, "isotope": "105Pd", "quadrupole_coupling_size_MHz": 32.5, "highest_NQR_line_MHz": 9.56}, "Ge": {"Vzz_1e21_V_per_m2": 0.7, "asymmetry": 0.58, "Vzz_axis": "along b", "isotope": "73Ge", "quadrupole_coupling_size_MHz": 3.3, "highest_NQR_line_MHz": 0.535}}}, "ground_state": {"method": "r²SCAN", "program": "our DFT code", "energy_above_hull_meV_per_atom": 40, "magnetic_order": "ferromagnetic"}, "notes_on_the_results": {"notes": ["By Löwdin's projections, Ge's p orbital along the axis of Vzz holds 0.97 electrons, and the two across it 0.99 each on average. These counts move charge from anions to cations, so they compare only between sites with like neighbours, and to about 0.03 electron. In our tests an imbalance of under 0.2 electron followed the gradient poorly.", "The gradient at Pd1 and Pd2 is what is left of large parts that cancel. In our repeats of gradients over 0.3 × 10²¹ V/m² that passed our other checks, our DFT code's and VASP's sizes differed by over a quarter at 3 of 36 sites of Pd and 12 of 55 of Pt.", "At Fe, Pd1 and Pd2, a coarser mesh of k-points may change the gradient by up to a quarter, or by 0.04 × 10²¹ V/m² where it is small.", "The remaining notes are on the crystal's structure and ground state.", "The crystal's relaxation moved far from the starting structure."]}, "run_times": {"this_property": ["Our DFT code, r²SCAN single point with electric field gradients, 2 runs (9 atoms, spin-polarised): 97 s (3,600 k-points) and 2.5 min (1,536 k-points) on 16 vCPUs.", "Our DFT code, r²SCAN single point (9 atoms, 648 k-points, spin-polarised): 2.1 min on 16 vCPUs (Intel Xeon).", "Together these used 1.7 vCPU-hours."]}}